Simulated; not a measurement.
{"formula": "Er4Ir7Ge6", "space_group": "Im-3m", "property": "Bader charges", "method": {"name": "r²SCAN, with Bader's analysis of the density", "program": "our DFT code", "known_error": "In our tests on ten compounds of lanthanides with 4f in the core, our DFT code's charge on the lanthanide was 0.03 to 0.08 e higher than VASP's, and no other element's differed by more."}, "notes": ["Sites are numbered by element in the order of the structure's list, and are given only where an element's atoms differ by 0.05 e or more.", "A Bader charge is not an oxidation state: in a salt it's usually smaller, and in an alloy it also counts how the atoms share the space.", "Our own script averages the atoms' charges, and gives any maximum of the density on a bond between two like atoms of a non-metal or metalloid to those atoms.", "Electrons between the atoms, as in an electride, count as an atom's unless the density has a maximum there.", "The values leave out spin–orbit coupling.", "The remaining notes are on the crystal's structure and ground state.", "Er is calculated as trivalent, with its 4f electrons held in the core, so their moment and levels are left out. Its PAW file is pslibrary's, regenerated with an added f projector that was set by agreement with VASP.", "The ground state's values with spin–orbit coupling are our DFT code's without it, plus the changes that VASP finds in r²SCAN, since our DFT code can't add it with our PAW files that hold 4f electrons in the core."], "values": {"mean_charges_e": {"Er": 1.73, "Ir": -0.98, "Ge": -0.01}, "charges_of_unlike_sites_e": {"Ir1": -0.93, "Ir2": -0.99}, "mean_basin_volumes_Å3": {"Er": 13.7, "Ir": 19.8, "Ge": 15.5}}, "structure": {"cell": {"a": 8.308}, "sites": [["Er", "8c", 0.25, 0.25, 0.25], ["Ir", "2a", 0, 0, 0], ["Ir", "12d", 0.25, 0, 0.5], ["Ge", "12e", 0.3181, 0, 0]], "relaxed_in": "r²SCAN", "starting_structure": "a calculated one from the Materials Project"}, "ground_state": {"method": "r²SCAN", "program": "our DFT code", "energy_above_hull_meV_per_atom": 0, "magnetic_order_without_4f_moments": "none"}, "run_times": {"this_property": ["Our DFT code, r²SCAN single point with Bader charges (17 atoms, 7×7×7 k-mesh): 51 s on 4 vCPUs (AMD EPYC)."]}}